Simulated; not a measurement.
{"formula": "Li3MnN2", "space_group": "Cmcm", "property": "relaxed structure and formation energy", "method": {"name": "r²SCAN", "program": "dft", "known_error": "On magnetic metals in our tests, it missed measured formation enthalpies by 0.08 eV per atom and volumes by 2% on average. Its competing phases and elements may have used any of our builds. Put on one zero, their energies agreed within 0.13 meV per atom in nine of ten, but about one magnetic run in fifty ended in another state."}, "notes": ["A learned potential took the relaxation's first steps, and DFT finished it. No distortion of lower symmetry was looked for, except any that an order of spins or orbitals brings, so the crystal may be unstable against one.", "The hull is built from a list of measured and predicted phases of these elements, in the same method. Most of those were relaxed by a learned potential and then loosely by DFT, which in a few left the potential's cell as it was.", "In our tests the cohesive energies of 22 transition metals missed by 0.4 eV per atom on average, and a compound carries its elements' errors in proportion.", "The states at the Fermi level are averaged over about 0.1 eV.", "A label such as Li1 counts that element's sites, in the structure's order.", "The formation energy is relative to bcc Li, antiferromagnetic δ-Mn (lower in r²SCAN than its usual form) and N₂ molecules.", "r²SCAN can give a metal moments that are too large, or that the real one lacks, and can choose the wrong order."], "caution": "Some of these results are doubtful; see the notes after them.", "values": {"formation_energy_eV_per_atom": -0.561, "energy_above_hull_meV_per_atom": 87, "cohesive_energy_eV_per_atom": 3.48, "band_gap_eV": 0.0, "states_at_fermi_level_per_eV_per_atom": 0.23, "unenhanced_sommerfeld_coefficient_mJ_per_K2_per_mol_of_atoms": 0.54, "density_g_per_cm3": 2.7, "volume_Å3_per_atom": 10.63, "magnetic_order": "antiferromagnetic", "kind_of_order_is_decided_in_this_method": true, "net_moment_μB_per_formula_unit": 0.0, "dimensions_of_bonding": 3, "is_polar": false, "nearest_neighbours_Å": {"Mn–N": 1.69, "Li–N": 2.05}, "neighbours": {"Li1": "3 N (1 at 2.06 and 2 at 2.08 Å) [LiN₃, flat, with angles of 90 and 135°]", "Li2": "3 N (2 at 2.05 and 1 at 2.10 Å) [distorted LiN₃ trigonal plane]", "Mn": "3 N (1 at 1.69 and 2 at 1.79 Å) [MnN₃ trigonal plane]", "N1": "2 Mn at 1.79 Å (180° apart) and 4 Li (2 at 2.08 and 2 at 2.10 Å) [NMn₂Li₄ octahedron, uneven bonds, angles 80 to 100°]", "N2": "1 Mn at 1.69 Å and 5 Li (4 at 2.05 and 1 at 2.06 Å) [NMnLi₅ octahedron, uneven bonds, angles 79 to 101°]"}, "shortest_distances_of_other_pairs_Å": {"Li–Mn": 2.5, "Li–Li": 2.6, "Mn–Mn": 3.58}, "lowest_mixture_of_other_formulas": [{"formula": "Li7MnN4", "space_group": "P-43n", "share_of_atoms": 0.857, "formation_energy_eV_per_atom": -0.674}, {"formula": "Mn3N2", "space_group": "I4/mmm", "share_of_atoms": 0.095, "formation_energy_eV_per_atom": -0.585, "structure_is_from": "the Materials Project"}, {"formula": "Mn4N", "space_group": "Pm-3m", "share_of_atoms": 0.048, "formation_energy_eV_per_atom": -0.31, "structure_is_from": "the Materials Project"}], "energy_above_that_mixture_meV_per_atom": 87}, "measured": ["Measured on Li3MnN2 (cubic, CaF2-type superstructure): density 3.07 g/cm³ (X-ray diffraction)."], "structure": {"cell": {"a": 6.966, "b": 6.247, "c": 5.861}, "sites": [["Li", "4c", 0, 0.2358, 0.25], ["Li", "8e", 0.302, 0, 0], ["Mn", "4c", 0, 0.8359, 0.25], ["N", "4a", 0, 0, 0], ["N", "4c", 0, 0.5654, 0.25]], "relaxed_in": "r²SCAN", "before_relaxation": {"source": "a calculated one from the Alexandria database", "space_group": "Cmcm", "cell": {"a": 7.024, "b": 6.316, "c": 5.822}, "sites": [["Li", "4c", 0, 0.2389, 0.25], ["Li", "8e", 0.2986, 0, 0], ["Mn", "4c", 0, 0.8384, 0.25], ["N", "4a", 0, 0, 0], ["N", "4c", 0, 0.5718, 0.25]]}}, "notes_on_the_results": {"notes": ["Through its 3 N, Li1 shares an edge with 1 Mn, and corners with 10 Li (Li–N–Li 79 to 180°) and 3 Mn. Through its 3 N, Li2 shares an edge with 1 Li, and corners with 9 Li (Li–N–Li 79 to 180°) and 4 Mn. Through its 3 N, Mn shares an edge with 1 Li, and corners with 11 Li and 2 Mn (Mn–N–Mn 180°).", "Another structure of this formula, one from the Materials Project in space group Ia-3, lies 40 meV per atom below the crystal. That structure has a formation energy of −0.601 eV per atom and 9.1 Å³ per atom, and is listed with 48 atoms in its primitive cell. On its own mesh of k-points, that structure's gap is 0.1 eV in r²SCAN (a full calculation may find another magnetic order, and a gap that differs by about 1 eV).", "In its magnetic order, a distortion shifts atoms by up to 0.04 Å, which is averaged out in the structure that is given. Before that averaging, half of Mn has 3 N (1 at 1.67 and 2 at 1.77 Å) and half has 3 N (1 at 1.71 and 2 at 1.81 Å).", "It has no gap, as the valence and conduction bands overlap, by at least 0.43 eV.", "Without a U, r²SCAN may turn an insulating nitride with moments into a metal: in our tests HSE06 opened a gap of over 0.3 eV in 12 of 40 such metals."]}, "run_times": {"relaxation_and_ground_state": ["The learned potential PET-OMat, first guess at the structure, which DFT may not use (12 atoms): 10 s on 4 vCPUs (AMD EPYC).", "r²SCAN single point, 7 runs (12 atoms): from 9 s (500 k-points, light settings) to 15 s (72 k-points, spin-polarised) on 4 vCPUs (Intel Xeon), summing to 84 s.", "r²SCAN single point, 31 runs: from 6 s (24 atoms, 200 k-points, spin-polarised, light settings) to 1.7 min (48 atoms, 180 k-points, spin-polarised) on 16 vCPUs, summing to 11 min.", "r²SCAN relaxation, 17 runs (spin-polarised): from 9 s (24 atoms, 160 k-points, 5 steps) to 64 s (48 atoms, 80 k-points, 7 steps) on 16 vCPUs, summing to 7.4 min.", "r²SCAN single point with band energies, 3 runs (48 atoms, 180 k-points, spin-polarised): from 1.7 min (bands at 34 k-points) to 3.0 min (bands at 120 k-points) on 16 vCPUs (Intel Xeon), summing to 6.5 min.", "Together these used 6.7 vCPU-hours."]}}